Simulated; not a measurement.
{"formula": "BaTi4O9", "space_group": "Pmmn", "property": "point defect", "of": {"defect": "Cl on O's site", "site": ["O", "4e", 0.25, 0.5956, 0.938]}, "method": {"name": "r²SCAN supercell at one k-point, searched from several starting structures in PBEsol, relaxed in VASP, given its energies by single points in our DFT code, corrected for its size, and set against HSE06's band edges, with VASP's changes of energy in a larger supercell of 224 atoms", "program": "VASP 6.6.1 for the supercells' structures, with our DFT code for their energies, our DFT code for the band edges and the permittivity, and pydefect 0.10.1 for the correction", "known_error": "Twenty donors' levels were 0.15 eV from measured ones on average, but the seven deeper than 0.1 eV were 0.4 off and the worst 1.4; formation energies were 0.5 eV off for Schottky and Frenkel pairs, nearly all in halides, and a like calculation of neutral oxygen vacancies was 0.8 eV off; those tests had no larger supercell. All those tests but the oxygen vacancies' had VASP's energies for the supercells, and not our DFT code's. The cells weren't relaxed again in our DFT code, which would usually change the energies only slightly. A capture's relaxation and emission peak are more sensitive to that."}, "notes": ["Only the nearest neighbours are listed, so longer bonds may be left out. An element's sites are numbered in the order in which the structure lists them. In such a compound of Ti, HSE06's gap may be too wide as well as too narrow, and the levels' depths err with it. The edges' error also passes into the formation energies of charged states, and of those with a shallow or localised carrier.", "The remaining notes are on the crystal's structure and ground state.", "In a wide-gap oxide of Ti, V, Nb, Ta, Mo or W, the gap in r²SCAN is typically 0 to 15% below the measured edge of absorption, by our tests."], "caution": "Some of these results are doubtful; see the notes after them.", "values": {"host_band_gap_eV": 4.43, "stable_charges": [1, 0], "further_charges_may_be_stable": true, "transition_levels": [{"charges": "+1/0", "above_valence_band_eV": 3.85, "below_conduction_band_eV": 0.58, "kind": "electron localised at the defect"}], "formation_energy_with_fermi_level_at_valence_band_top_eV": {"+1": -1.62, "0": 2.23}, "formation_energy_with_fermi_level_in_mid_gap_eV": 0.59, "growth_for_these_energies": {"favours_the_defect": "most", "chemical_potentials_from_elements_at_0_K_eV": {"Cl": -2.65, "O": -3.79}, "in_equilibrium_with": ["the phases into which the crystal would decompose, in its place", "solid Ba₂Ti₉O₂₀ from the Materials Project", "solid Ba₄Ti₁₃O₃₀ from the Materials Project", "solid BaCl₂ from the Materials Project", "solid Ba₃Ti₂₀O₄₀ from the Materials Project"]}, "unpaired_electrons": {"+1": 0, "0": 1}, "capture_of_a_carrier": {"charge_before": 0, "captures": "hole", "zero_phonon_line_eV": 3.85, "relaxation_energy_eV": 0.73, "mean_phonon_energy_meV": 83, "huang_rhys_factor": 8.8, "classical_barrier_to_nonradiative_capture_eV": 3.33, "emission_peak_if_radiative_eV": 3.12, "emission_width_at_300_K_eV": 0.6}}, "structure": {"origin_choice": 2, "cell": {"a": 3.786, "b": 14.571, "c": 6.323}, "sites": [["Ba", "2a", 0.25, 0.25, 0.2118], ["Ti", "4e", 0.25, 0.538, 0.695], ["Ti", "4e", 0.25, 0.6284, 0.248], ["O", "2b", 0.25, 0.75, 0.1604], ["O", "4e", 0.25, 0.0104, 0.3485], ["O", "4e", 0.25, 0.0994, 0.7593], ["O", "4e", 0.25, 0.5956, 0.938], ["O", "4e", 0.25, 0.6511, 0.5431]], "relaxed_in": "r²SCAN", "starting_structure": "a calculated one from the Materials Project"}, "ground_state": {"method": "r²SCAN", "program": "our DFT code", "energy_above_hull_meV_per_atom": 9, "magnetic_order": "none"}, "notes_on_the_results": {"notes": ["Charges from +1 to −1 were calculated, in a supercell of 112 atoms whose images lie 9.9 Å apart. There, at one mean-value k-point, away from Γ, VASP relaxed 33 defect structures with PBEsol, and then, with r²SCAN, the best at each charge that the defect held. A relaxation stops, often at its first step in the second functional, once it is predicted to gain under 4 meV more in the first or 8 meV in the second, and that gain is counted. One that runs out of steps may have up to 50 meV left. The size correction (after Kumagai and Oba) uses a static permittivity of 37 to 57 by axis. Each of three sites of O had its own search through the charges. The numbers here are for the site O4, on which the defect costs least in r²SCAN, to within 0.05 eV, at a charge of 0. Of the five sites that O has, only three were calculated.", "Aligned by the mean electrostatic potential, HSE06's valence-band top lies 0.67 eV below r²SCAN's, and its conduction-band bottom 0.55 eV above r²SCAN's, whose gap is 3.21 eV with the supercell's settings. Unless it is said below, a deep level stays put while those edges move, so its depth changes by that edge's shift.", "The formation energies and levels are from single points in our DFT code with r²SCAN, at the same k-point, on the structures that VASP relaxed: the perfect cell's and the defect's at charges of +1, 0 and −1, and also as the trapped electron distorts it. The elements' energies are our DFT code's too, as the chemical potentials are. The structures, the spins, the orbitals that decide which states count, the changes in the larger supercell and the relaxation that follows a capture are VASP's. So are r²SCAN's own gap and band edges above, and the energy by which the perfect crystal traps a carrier, which therefore compares only roughly with the energies here. Any other structure's energy is VASP's, plus the two codes' difference at the nearest of those charges.", "With r²SCAN, VASP also relaxed the states that are stable or nearly so in a larger supercell, of 224 atoms whose images lie 14.7 Å apart, and corrected them likewise. That changed their energies by −0.03 eV at +1 and −0.05 eV at 0 with the electron trapped. The results include those changes, while the structures, the relaxation that follows a capture and any other state's energy are the first cell's. Counting from the valence-band top, the first cell alone gave (+1/0) at 3.88 eV.", "At the level (+1/0) the electron is localised on a single Ti (one with 1 Cl and 5 O neighbours). Its energy is taken from the orbital that it fills, in the distorted cell with that orbital empty, since r²SCAN would spread it out, and moves with the conduction-band bottom from r²SCAN to HSE06. It isn't known whether the defect can turn negative, since no starting structure put a second electron into the first one's distortion.", "At a charge of +1, it has 2 Ti at 2.25 to 2.39 Å, 1 O at 2.73 Å and 2 Ba at 3.19 Å, where O had 2 Ti at 1.75 to 2.02 Å, 1 O at 2.62 Å and 2 Ba at 3.09 Å. At a charge of 0 the defect has the localised electron. 70% of its orbital is on one Ti. The Ti's 5 bonds to O, of 1.90 to 1.98 Å, lengthen by between 0.02 and 0.08 Å, and its bond to Cl, of 2.25 Å, lengthens by 0.01 Å.", "These energies put the crystal 9 meV per atom above its competing phases of other formulas, which is within the functional's error, so it is taken as level with them, which narrows the chemical potentials' range or fixes them.", "At a charge of 0 the defect can capture a hole from the valence-band top, which frees 3.85 eV. The atoms then move, by 1.7 amu^½ Å in mass-weighted distance, and give 0.73 eV to phonons, so the emission peaks at 3.12 eV. Of that relaxation, 0.27 eV is the correction for the cell's size, mostly for the ions' polarisation beyond it. The motion and its forces are only those within the cell. By the forces that set off that motion, the phonons' mean energy is 83 meV, and so the Huang–Rhys factor is 8.8. That makes the band 0.58 eV wide at half its height in the cold, and 0.60 eV at 300 K. The two states' parabolas cross 3.3 eV up, which is the classical barrier to capture without light. Any error in HSE06's gap passes into these energies. Stiff modes rule the phonons' mean energy, so the Huang–Rhys factor is a lower bound. The hole is taken from its band's edge, though by this method it first traps itself in this crystal, by 0.71 eV, which would lower the zero-phonon line by as much. In our tests in GaN, this method's emission peaks were 0.15 to 0.9 eV too low.", "At a charge of −1 the extra electrons spread widely from each of the search's usual starting structures that settled in PBEsol, whose conduction band lies too low. A DX centre isn't ruled out.", "The levels on the other sites are only for information, and are from r²SCAN's energies in the first supercell, counted from HSE06's valence-band top. On O1 it costs 0.22 eV more in mid-gap, and has (+1/0) at 3.84 eV. On O2 it costs 1.34 eV more in mid-gap, and has (+1/0) at 4.12 eV.", "By this method an electron also traps itself in the perfect crystal, by 0.24 eV, so no more than the rest of its depth binds it to the defect.", "Cl₂ and O₂ are taken as no richer than at 1000 K and 1 bar, and all else is at 0 K. With the Fermi level less than 1.62 eV above the valence-band top its energy is below zero, so it would form until it had pushed the Fermi level back. The supercell's shape and volume were held, and the strain around this Cl reaches its images, so the formation energies may be too high or too low."]}, "run_times": {"this_property": ["Our DFT code, r²SCAN single point, 6 runs: from 21 s (28 atoms, 24 k-points) to 3.9 min (112 atoms, 1 k-point, spin-polarised) on 4 vCPUs, summing to 11 min.", "Our DFT code, HSE06 single point with band energies (28 atoms, 18 k-points, bands at 8 k-points): 3.5 min on 16 vCPUs (AMD EPYC).", "Our DFT code, r²SCAN single point with band energies, 2 runs (28 atoms, 64 k-points): 36 s (bands at 4 k-points) and 83 s (bands at 14 k-points) on 4 vCPUs.", "Our DFT code, r²SCAN DFPT Γ-point phonons, permittivity and Born charges with their ground state (28 atoms, 24 k-points, further k-points of its own for the field's response): 1.8 min on 16 vCPUs (Intel Xeon).", "pydefect, finite-size charge corrections, 48 runs: 2 to 11 s each on 4 vCPUs (AMD EPYC), summing to 2.7 min.", "Its runs, timed or not, include those on the perfect crystal, and any on an element, but not those behind its hull of competing phases."]}}